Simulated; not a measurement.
{"formula": "Mg2HgTe3", "space_group": "Cc", "property": "large polarons", "method": {"name": "r²SCAN+rVV10, by Fröhlich's model and Feynman's solution of it, from the band masses, the Born charges and the vibrations at Γ, with the response to a field in r²SCAN", "program": "dft", "known_error": "In our tests on six simple semiconductors and halides, the electrons' coupling lay within 20% of the value that follows from measurements in five (listed by Devreese, arXiv:cond-mat/0004497) and was half of it in CuCl (whose measured phonon we took from memory), and holes, edges of d or f bands and compounds of Pb, Bi or Po weren't tested."}, "notes": ["Spin–orbit coupling is left out. Where an edge is made of the levels of Hg or Te, other than s levels, it can change that carrier's mass severalfold, and the other values change with the mass.", "Masses are in electron masses, at the polar phonons' energy from each band edge, and α is the Fröhlich coupling. The model leaves out short-range forces, which can trap a carrier whatever its α.", "The remaining notes are on the crystal's structure and ground state.", "The gap in r²SCAN+rVV10 is typically 20 to 30% too narrow, by our tests.", "With spin–orbit coupling a gap in r²SCAN+rVV10 is usually too narrow, so it needn't be nearer the real one than the gap without."], "caution": "Some of these results are doubtful; see the notes after them.", "structure": {"cell": {"a": 7.917, "b": 13.709, "c": 7.936, "beta": 109.59}, "sites": [["Mg", "4a", 0, 0.0827, 0], ["Mg", "4a", 0.0044, 0.2496, 0.5006], ["Hg", "4a", 0.0025, 0.4159, 0.9991], ["Te", "4a", 0.3739, 0.0854, 0.1207], ["Te", "4a", 0.3771, 0.253, 0.6286], ["Te", "4a", 0.3832, 0.4161, 0.128]], "relaxed_in": "r²SCAN+rVV10", "starting_structure": "a calculated one from the Alexandria database"}, "values": {"electron_frohlich_coupling": null, "electron_polaron_binding_meV": null, "electron_polaron_mass_m_e": null, "hole_frohlich_coupling": null, "hole_polaron_binding_meV": null, "hole_polaron_mass_m_e": null, "mean_longitudinal_polar_phonon_meV": null}, "ground_state": {"method": "r²SCAN+rVV10", "program": "dft", "energy_above_hull_meV_per_atom": 12, "magnetic_order": "none"}, "notes_on_the_results": {"notes": ["A polar vibration is so soft that the coupling depends on small errors in the forces. The lowest polar one lies at 24 cm⁻¹, and its kinetic energy is 63% Hg and 34% Te. Adding (2.5 meV)² to the square of each vibration's energy changes the coupling by more than our limit of 8%.", "ε∞ is 6.59 and ε₀ is 10.6, and 1/ε∞ − 1/ε₀, as a mean over directions, is 0.0570. The longitudinal polar modes that screen most lie between 5 and 35 meV. One mean stands for them only roughly. Of all this, only ε∞ counts as a value.", "Electrons, at Γ: the conductivity mass is 0.17, and α uses ⟨√m⟩² = 0.17. Summed over the polar modes, α is 0.69, and with a mean phonon of 18 meV the length √(ħ/2mω) is 35.6 Å. The polaron is bound by 12.5 meV, and its mass is 0.19. None of these numbers for the electrons counts as a value, since they rest on that soft vibration.", "Holes, at Γ: the conductivity mass is 0.56, and α uses ⟨√m⟩² = 0.66, over 3 bands. Summed over the polar modes, α is 1.37, and with a mean phonon of 18 meV the length √(ħ/2mω) is 17.9 Å. The polaron is bound by 25.2 meV, and its mass is 0.77. With the band's anisotropy, the coupling is taken to add to the polaron's mass as α = 1.70 would in a round band. By direction and band, the masses run from about 0.14 to 2.6 or more, so one mass stands for them only roughly. None of these numbers for the holes counts as a value, since they rest on that soft vibration."]}, "run_times": {"this_property": ["r²SCAN+rVV10 finite-difference Γ-point phonons with their ground state (12 atoms, 36 k-points): 3.0 min on 16 vCPUs (AMD EPYC).", "r²SCAN DFPT permittivity and Born charges with their ground state (12 atoms, 36 k-points, 6×6×6 k-mesh for the density and further k-points of its own for the field's response): 8 s on one H100 GPU.", "r²SCAN+rVV10 single point with band energies (12 atoms, 3×3×3 k-mesh, bands at 105 k-points): 22 s on 16 vCPUs (AMD EPYC).", "r²SCAN+rVV10 single point with band energies (12 atoms, 3×3×3 k-mesh, bands at 8 k-points): 17 s on 4 vCPUs (AMD EPYC).", "Together these used 54 vCPU-minutes and 8 s of an H100."]}}